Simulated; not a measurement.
{"formula": "Sr2BN2F", "space_group": "Pnma", "property": "point defect", "of": {"defect": "B on N's site", "site": ["N", "4c", 0.3173, 0.25, 0.7293]}, "method": {"name": "r²SCAN supercell at one k-point, searched from several starting structures in PBEsol, corrected for its size, and set against HSE06's band edges", "program": "VASP 6.6.1, with our DFT code for the band edges and the permittivity, and pydefect 0.10.1 for the correction", "known_error": "This sort of defect wasn't checked systematically, but donors' levels deeper than 0.1 eV were 0.4 eV from measured ones on average, and anion vacancies' 0.6 eV, and localised holes were up to 0.8 eV too deep; formation energies were 0.5 eV off for Schottky and Frenkel pairs, nearly all in halides, and a like calculation of neutral oxygen vacancies was 0.8 eV off."}, "notes": ["F₂ and N₂ are taken as no richer than at 1000 K and 1 bar, and all else is at 0 K.", "The remaining notes are on the crystal's structure and ground state.", "The gap in r²SCAN is typically 20 to 30% too narrow, by our tests."], "caution": "Some of these results are doubtful; see the notes after them.", "values": {"host_band_gap_eV": 3.74, "stable_charges": [2, 1, 0, -1, -2], "transition_levels": [{"charges": "+2/+1", "above_valence_band_eV": 0.57, "below_conduction_band_eV": 3.17}, {"charges": "+1/0", "above_valence_band_eV": 0.64, "below_conduction_band_eV": 3.1}, {"charges": "0/-1", "above_valence_band_eV": null, "below_conduction_band_eV": null}, {"charges": "-1/-2", "above_valence_band_eV": 3.14, "below_conduction_band_eV": 0.6, "kind": "hole localised at the defect"}], "formation_energy_with_fermi_level_at_valence_band_top_eV": {"+2": 1.76, "+1": 2.34, "0": 2.98, "-1": 5.21, "-2": 8.34}, "formation_energy_with_fermi_level_in_mid_gap_eV": 2.98, "growth_for_these_energies": {"favours_the_defect": "most", "chemical_potentials_from_elements_at_0_K_eV": {"B": -0.61, "N": -2.64}, "in_equilibrium_with": ["elemental Sr", "solid SrF₂ from the Materials Project", "solid SrB₆ from the Materials Project"]}, "opposite_growth": {"chemical_potentials_from_elements_at_0_K_eV": {"B": -2.94, "N": -1.03}, "in_equilibrium_with": ["N₂ gas at 1000 K and 1 bar", "solid Sr₂NF (structure by analogy)"], "adds_to_formation_energy_eV": 3.94}, "unpaired_electrons": {"+2": 0, "+1": 1, "0": 2, "-1": 1, "-2": 0}, "capture_of_a_carrier": {"charge_before": 1, "captures": "electron", "zero_phonon_line_eV": 3.1, "relaxation_energy_eV": 2.96, "mean_phonon_energy_meV": 22, "huang_rhys_factor": 133.1, "classical_barrier_to_nonradiative_capture_eV": 0.0, "emission_peak_if_radiative_eV": null, "emission_width_at_300_K_eV": null}}, "structure": {"cell": {"a": 9.865, "b": 3.908, "c": 10.197}, "sites": [["Sr", "4c", 0.0262, 0.25, 0.1616], ["Sr", "4c", 0.1767, 0.25, 0.5201], ["B", "4c", 0.2289, 0.25, 0.8276], ["N", "4c", 0.1472, 0.25, 0.9337], ["N", "4c", 0.3173, 0.25, 0.7293], ["F", "4c", 0.4538, 0.25, 0.1005]], "relaxed_in": "r²SCAN", "starting_structure": "a measured one from the Crystallography Open Database"}, "ground_state": {"method": "r²SCAN", "program": "our DFT code", "energy_above_hull_meV_per_atom": 0, "magnetic_order": "none"}, "notes_on_the_results": {"notes": ["Charges from +2 to −2 were calculated, in a supercell of 72 atoms whose images lie 9.9 Å apart. There, at one mean-value k-point, away from Γ, VASP relaxed 17 defect structures with PBEsol, and then, with r²SCAN, the best at each charge that the defect held. A relaxation stops, often at its first step in the second functional, once it is predicted to gain under 4 meV more in the first or 8 meV in the second, and that gain is counted. One that runs out of steps may have up to 50 meV left. The size correction (after Kumagai and Oba) uses a static permittivity of 9.4 to 10.4 by axis. Of two sites it is on the one that is lowest at a charge of −2, by 0.31 eV in PBEsol. Its other charges were started only there, and on another site its levels may differ.", "Aligned by the mean electrostatic potential, HSE06's valence-band top lies 0.49 eV below r²SCAN's, and its conduction-band bottom 0.20 eV above r²SCAN's, whose gap is 3.05 eV with the supercell's settings. Unless it is said below, a deep level stays put while those edges move, so its depth changes by that edge's shift.", "The level (0/−1) isn't settled, since if the localised hole comes out too deep, it comes out too near the valence band. The crossing (0/−2) doesn't depend on that, and lies 2.68 eV above the valence-band top. At the level (−1/−2) the hole is localised on and around one B (one with 1 B neighbour). Its energy is taken from the orbital that it empties, in the distorted cell with that orbital filled, since r²SCAN would spread it out, and moves with the valence-band top from r²SCAN to HSE06. In our tests holes that spread this far over their neighbours came out 0.2 to 0.3 eV too deep in a cell of the usual size.", "At a charge of −2, it has 1 B at 1.52 Å, where N had 1 B at 1.33 Å, and lies 0.3 Å off the site. At a charge of 0, with two unpaired electrons and 79% of the atoms' spin on one B and one N, it has 1 B at 1.57 Å, where N had 1 B at 1.33 Å. At a charge of +1, with one unpaired electron and 76% of the atoms' spin on one B and one N, it has 1 F at 1.59 Å and 1 B at 1.60 Å, where N had 1 B at 1.33 Å, and lies 0.6 Å off the site, and one F atom has moved 1.4 Å towards the defect's site. At a charge of +2, it has 1 F at 1.46 Å and 1 B at 1.64 Å, where N had 1 B at 1.33 Å, and lies 0.6 Å off the site, and one F atom has moved 1.5 Å towards the defect's site. At a charge of −1 the defect has the localised hole. 37% of its orbital is on one B, with 18% on one N, 11% on one Sr and 10% on another B nearby. The first B's bond to B, of 1.52 Å, lengthens by 0.02 Å. Farther out, two F at 3.80 to 5.10 Å move most, by 0.07 Å.", "At a charge of +1 the defect can capture an electron from the conduction-band bottom, which frees 3.10 eV. The atoms then move, by 8.0 amu^½ Å in mass-weighted distance, and give 2.96 eV to phonons, so the emission peaks at 0.13 eV. Of that relaxation, 0.29 eV is the correction for the cell's size, mostly for the ions' polarisation beyond it. The motion and its forces are only those within the cell. By the forces that set off that motion, the phonons' mean energy is 22 meV, and so the Huang–Rhys factor is 133. That makes the band 0.60 eV wide at half its height in the cold, and 0.95 eV at 300 K. The two states' parabolas cross 0.00 eV up, which is the classical barrier to capture without light. Any error in HSE06's gap passes into these energies. Stiff modes rule the phonons' mean energy, so the Huang–Rhys factor is a lower bound. By these energies so much of what the capture frees goes to phonons that it would hardly give light, so its peak and width are only for information. In our tests in GaN, this method's emission peaks were 0.15 to 0.9 eV too low.", "By this method a hole also traps itself in the perfect crystal, by 0.23 eV, so no more than the rest of its depth binds it to the defect.", "These numbers aren't settled, and are only for information. Counted from the valence-band top, the runs put the level (0/−1) at 2.22 eV.", "The charge +1 is stable by only 0.04 eV, which is within this method's error, so it may not be stable at all. Each charge's spin was chosen at a k-point that splits degenerate levels, and in PBEsol unless another came close there, so a higher one may be the true one. Only the nearest neighbours are listed, so longer bonds may be left out. HSE06 often makes so wide a gap too narrow, by a few tenths of an eV or, in the widest, by over 2 eV, so levels may lie further from one edge or both than is given, and one just inside the true gap may be missed. The edges' error also passes into the formation energies of charged states, and of those with a shallow or localised carrier."]}, "run_times": {"this_property": ["Our DFT code, r²SCAN single point (24 atoms, 24 k-points): 14 s on 4 vCPUs (AMD EPYC).", "Our DFT code, HSE06 single point (24 atoms, 12 k-points): 58 s on 16 vCPUs (AMD EPYC).", "Our DFT code, r²SCAN single point with band energies (24 atoms, 48 k-points, bands at 4 k-points): 24 s on 4 vCPUs (AMD EPYC).", "Our DFT code, r²SCAN DFPT Γ-point phonons, permittivity and Born charges with their ground state (24 atoms, 24 k-points, further k-points of its own for the field's response): 51 s on 16 vCPUs (AMD EPYC).", "pydefect, finite-size charge corrections, 24 runs: 2 to 4 s each on 4 vCPUs, summing to 62 s.", "Its runs, timed or not, include those on the perfect crystal, and any on an element, but not those behind its hull of competing phases."]}}